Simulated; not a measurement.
{"formula": "MnRh4Zn2Sn", "space_group": "P4/mmm", "property": "Bader charges", "method": {"name": "r²SCAN, with Bader's analysis of the density", "program": "our DFT code", "known_error": "In our tests on over 100 crystals, our DFT code's and VASP's mean charges of an element differed by 0.01 e in the median, and by about 0.3 e at most, in perchlorates, where our DFT code's match a calculation with all the electrons."}, "notes": ["A Bader charge is not an oxidation state: in a salt it's usually smaller, and in an alloy it also counts how the atoms share the space.", "Our own script averages the atoms' charges, and gives any maximum of the density on a bond between two like atoms of a non-metal or metalloid to those atoms.", "Electrons between the atoms, as in an electride, count as an atom's unless the density has a maximum there.", "The values leave out spin–orbit coupling.", "The remaining notes are on the crystal's structure and ground state.", "r²SCAN can give a metal moments that are too large, or that the real one lacks, and can choose the wrong order."], "values": {"mean_charges_e": {"Mn": 0.88, "Rh": -0.65, "Zn": 0.45, "Sn": 0.81}, "mean_basin_volumes_Å3": {"Mn": 10.4, "Rh": 16.9, "Zn": 10.9, "Sn": 14.3}}, "structure": {"cell": {"a": 4.322, "c": 6.109}, "sites": [["Mn", "1a", 0, 0, 0], ["Rh", "4i", 0, 0.5, 0.2462], ["Zn", "1b", 0, 0, 0.5], ["Zn", "1c", 0.5, 0.5, 0], ["Sn", "1d", 0.5, 0.5, 0.5]], "relaxed_in": "r²SCAN", "starting_structure": "a calculated one from the Open Quantum Materials Database"}, "ground_state": {"method": "r²SCAN", "program": "our DFT code", "energy_above_hull_meV_per_atom": 9, "magnetic_order": "antiferromagnetic"}, "run_times": {"this_property": ["Our DFT code, r²SCAN single point with Bader charges (16 atoms, 384 k-points, spin-polarised): 38 s on 16 vCPUs (AMD EPYC)."]}}